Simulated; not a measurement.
{"formula": "Ti2VRh", "space_group": "P4/mmm", "property": "Bader charges", "method": {"name": "r²SCAN, with Bader's analysis of the density", "program": "our DFT code", "known_error": "In our tests on over 100 crystals, our DFT code's and VASP's mean charges of an element differed by 0.01 e in the median, and by about 0.3 e at most, in perchlorates, where our DFT code's match a calculation with all the electrons."}, "notes": ["A Bader charge is not an oxidation state: in a salt it's usually smaller, and in an alloy it also counts how the atoms share the space.", "Our own script averages the atoms' charges, and gives any maximum of the density on a bond between two like atoms of a non-metal or metalloid to those atoms.", "Electrons between the atoms, as in an electride, count as an atom's unless the density has a maximum there.", "The remaining notes are on the crystal's structure and ground state.", "r²SCAN can give a metal moments that are too large, or that the real one lacks, and can choose the wrong order."], "structure": {"cell": {"a": 3.076, "c": 6.338}, "sites": [["Ti", "2g", 0, 0, 0.2531], ["V", "1c", 0.5, 0.5, 0], ["Rh", "1d", 0.5, 0.5, 0.5]], "relaxed_in": "r²SCAN", "starting_structure": "a calculated one from the Alexandria database"}, "values": {"mean_charges_e": {"Ti": 1.09, "V": -0.53, "Rh": -1.64}, "mean_basin_volumes_Å3": {"Ti": 11.0, "V": 16.9, "Rh": 21.1}}, "ground_state": {"method": "r²SCAN", "program": "our DFT code", "energy_above_hull_meV_per_atom": 6, "magnetic_order": "antiferromagnetic"}, "run_times": {"this_property": ["Our DFT code, r²SCAN single point with Bader charges (8 atoms, 720 k-points, spin-polarised): 47 s on 4 vCPUs (AMD EPYC)."]}}